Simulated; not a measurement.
{"formula": "Sb2O5", "space_group": "Cmmm", "property": "lattice thermal conductivity", "of": {"temperature_K": 300}, "method": {"name": "harmonic phonons by finite displacements in r²SCAN", "program": "Our DFT code for the forces and phonopy 4.13 for the interpolation, with our own scripts for the force constants and sums", "known_error": "In our tests of r²SCAN, 11 of 136 crystals with a measured structure had an imaginary mode, and in 7 crystals whose lowest mode was at 20i to 73i cm⁻¹, VASP's lay within 9 cm⁻¹ of it."}, "notes": ["Wavevectors q are in the reciprocal axes of the conventional cell.", "The values leave out spin–orbit coupling."], "caution": "Some of these results are doubtful; see the notes after them.", "values": {"conductivity_W_per_m_K": null}, "structure": {"cell": {"a": 3.906, "b": 12.808, "c": 3.787}, "sites": [["Sb", "4i", 0, 0.1479, 0], ["O", "2a", 0, 0, 0], ["O", "4i", 0, 0.3124, 0], ["O", "4j", 0, 0.1523, 0.5]], "relaxed_in": "r²SCAN", "starting_structure": "a calculated one from the Materials Project"}, "ground_state": {"method": "r²SCAN", "program": "our DFT code", "energy_above_hull_meV_per_atom": 90, "magnetic_order": "none"}, "notes_on_the_results": {"notes": ["No conductivity was calculated, since the Boltzmann equation needs every phonon to be real.", "With so small a gap the electrons are smeared by 0.15 eV, as a metal's are, which can put some of them across it.", "There are imaginary modes at 5 of the 6 wavevectors that were calculated. The lowest calculated mode is 138i cm⁻¹ at q = (1/2, 1/2, 1/2). It has 100% of its kinetic energy on O. O moves furthest. So the crystal would distort at 0 K, unless zero-point motion prevents it. Heat can make such a structure stable, which harmonic phonons can't show.", "The remaining notes are on the crystal's structure and ground state.", "The crystal's relaxation began in space group Pmmn with 14 atoms in the primitive cell, and ended within 0.03 Å of the higher symmetry of space group Cmmm.", "The crystal lies 90 meV per atom above another structure of this formula, a measured one (COD 9011205) in space group C2/c.", "In r²SCAN, a gap as narrow as this crystal's is often half the real one, or less."]}, "run_times": {"this_property": ["Our DFT code, r²SCAN single point (7 atoms, 1,024 k-points): 13 s on 4 vCPUs (AMD EPYC).", "Our DFT code, r²SCAN single point, 35 runs: from 12 s (7 atoms, 1,024 k-points) to 42 s (14 atoms, 512 k-points) on 16 vCPUs, summing to 15 min.", "phonopy, phonon spectrum and thermal properties from given force constants (7 atoms): 2 s on 4 vCPUs (AMD EPYC).", "phonopy, phonon density of states from given force constants (7 atoms): 1 s on 4 vCPUs (AMD EPYC).", "Together these used 4.0 vCPU-hours."]}}